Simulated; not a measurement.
{"material": "amorphous Y₀.₇Zr₀.₃O₁.₄₁N₀.₁₆ on Si", "family": "amorphous insulators on silicon, germanium and other cubic channels", "design": {"channel": "Si", "host": "Y", "guest": "Zr", "share": 0.3, "nitrogen": 0.1}, "what": "one cell of amorphous Y₀.₇Zr₀.₃O₁.₄₁N₀.₁₆", "formula": "Y28Zr12N6O57", "method": "Quenched from the melt with the learned potential PET-MAD, which also gave the vibrations, and relaxed with its cell in r²SCAN (our DFT code). The gap with vibrations is from one snapshot, so its difference from the gap at rest is noisy. A gap is at Γ. It passes over one filled level for every 20 anions, and up to as many empty ones that are spread over fewer than ten atoms. The optical permittivity is from r²SCAN in VASP.", "check_against_measurements": {"summary": "This method failed its check, against internal photoemission from one group on 12 channels and photoemission from seven groups on silicon. Between channels, a change in the insulator's conduction edge over the channel's valence edge was 0.68 eV off (root mean square), where 0.5 was allowed and predicting no change gives 0.70. A change of insulator was 0.69 eV off for electrons, against 0.64, and 0.87 for holes, against 0.92. Without silica, both were about twice as far off as predicting no change. Against internal photoemission, the conduction edges of insulators other than silica lay 0.5 eV too low on silicon, on average, and 0.5 eV too high on germanium. Barriers for holes were 0.7 eV too high on average, and Al₂O₃'s and HfO₂'s on silicon 0.9 to 2.3 eV too high. Nine of the alloy channels weren't compared, SiGe among them. The channel's gap, which the barrier for electrons subtracts, is unchecked, as are the density, the permittivity and the bonds.", "properties": {}}, "caveats": ["By our own rule, a cell is partly crystallised if its cations' strongest Bragg peak is over half a perfect crystal's. Glassy ones have 0.15 to 0.4 of it, and some lie between.", "The hybrid's gaps of these glasses can miss those of real films by about 2 eV either way. Silica's is 9.9 eV against a measured 8.9 (Afanas'ev and Stesmans, 2000)."], "quench_ps": 13.8, "partly_crystallised": false, "density_g_cm3": 5.164, "optical_permittivity_zz": 4.266, "gap_ev": {"r2scan": 3.646, "hse06": 4.511, "dielectric_dependent_pbe0": 5.124, "dielectric_dependent_pbe0_with_vibrations": 5.101}, "cations": {"Y": {"anions_around": 6.5, "median_bond_angstrom": 2.303}, "Zr": {"anions_around": 5.917, "median_bond_angstrom": 2.116}}, "largest_force_left_ev_angstrom": 0.035, "structure_from_learned_potential": {"lattice_angstrom": [[11.431, 0.0, 0.0], [0.0, 11.431, 0.0], [0.0, 0.0, 11.431]], "sites_fractional": [["O", 0.0101, 0.2028, 0.3676], ["O", 0.5359, 0.3394, 0.1838], ["Zr", 0.3416, 0.1416, 0.5094], ["O", 0.5242, 0.7835, 0.9517], ["Y", 0.8229, 0.1143, 0.6576], ["Zr", 0.4328, 0.4393, 0.0809], ["N", 0.1911, 0.2749, 0.5418], ["Y", 0.6005, 0.0147, 0.5247], ["O", 0.5654, 0.0342, 0.8887], ["O", 0.2451, 0.5703, 0.8771], ["Y", 0.3027, 0.383, 0.7912], ["O", 0.2811, 0.7967, 0.7348], ["Zr", 0.0449, 0.7894, 0.1976], ["O", 0.2841, 0.4586, 0.1728], ["O", 0.2075, 0.0919, 0.3819], ["Y", 0.8445, 0.4483, 0.115], ["Y", 0.7393, 0.9639, 0.2116], ["Y", 0.9887, 0.1413, 0.1827], ["O", 0.8511, 0.2915, 0.2232], ["Y", 0.5271, 0.6166, 0.5712], ["O", 0.5278, 0.1629, 0.4253], ["Zr", 0.8595, 0.3087, 0.3983], ["Zr", 0.2526, 0.9576, 0.2689], ["Y", 0.6383, 0.8747, 0.8011], ["O", 0.3922, 0.529, 0.6855], ["O", 0.0388, 0.8837, 0.793], ["O", 0.3508, 0.2695, 0.3561], ["O", 0.7133, 0.4098, 0.403], ["N", 0.175, 0.8064, 0.3325], ["N", 0.6228, 0.6592, 0.4056], ["Zr", 0.5935, 0.5156, 0.3155], ["N", 0.4817, 0.5942, 0.1809], ["O", 0.3543, 0.1041, 0.1634], ["Y", 0.8953, 0.6789, 0.9233], ["N", 0.1006, 0.2799, 0.1119], ["O", 0.789, 0.3265, 0.9771], ["O", 0.8701, 0.6886, 0.51], ["O", 0.098, 0.7548, 0.5739], ["O", 0.7342, 0.9378, 0.644], ["O", 0.2004, 0.5067, 0.3766], ["Zr", 0.4848, 0.154, 0.7707], ["Y", 0.6755, 0.4294, 0.8489], ["Y", 0.8314, 0.5294, 0.6193], ["Y", 0.2368, 0.1663, 0.0066], ["O", 0.4898, 0.456, 0.452], ["O", 0.734, 0.5863, 0.9592], ["O", 0.5462, 0.7406, 0.7099], ["Zr", 0.6042, 0.6629, 0.066], ["O", 0.6352, 0.1727, 0.6695], ["Y", 0.6024, 0.3162, 0.5398], ["Y", 0.269, 0.8349, 0.5284], ["O", 0.6507, 0.4769, 0.6584], ["O", 0.2147, 0.0245, 0.5965], ["O", 0.8116, 0.8476, 0.8627], ["O", 0.9653, 0.6419, 0.2766], ["O", 0.3795, 0.8476, 0.1924], ["O", 0.1576, 0.5169, 0.6215], ["O", 0.4196, 0.277, 0.6242], ["Y", 0.1794, 0.3246, 0.2987], ["Y", 0.9197, 0.8303, 0.6349], ["O", 0.383, 0.7002, 0.4524], ["O", 0.6587, 0.9169, 0.3767], ["O", 0.4446, 0.0342, 0.6409], ["Y", 0.409, 0.6721, 0.8292], ["O", 0.768, 0.1905, 0.4862], ["O", 0.9505, 0.9976, 0.549], ["Zr", 0.0767, 0.1116, 0.5135], ["O", 0.9379, 0.6472, 0.742], ["Y", 0.2884, 0.6425, 0.2548], ["Zr", 0.9421, 0.965, 0.9274], ["O", 0.6394, 0.812, 0.1617], ["Zr", 0.0602, 0.362, 0.6319], ["O", 0.865, 0.3844, 0.7477], ["O", 0.3138, 0.1777, 0.8178], ["O", 0.5951, 0.0859, 0.1455], ["O", 0.9738, 0.8204, 0.0297], ["Y", 0.0539, 0.6116, 0.4481], ["O", 0.3179, 0.3507, 0.9772], ["O", 0.8478, 0.0552, 0.0744], ["Y", 0.1361, 0.6646, 0.741], ["O", 0.1138, 0.3626, 0.8131], ["Y", 0.5092, 0.8049, 0.3312], ["O", 0.5104, 0.5316, 0.9454], ["O", 0.9975, 0.1947, 0.6614], ["O", 0.8367, 0.1073, 0.8511], ["O", 0.563, 0.2785, 0.8838], ["O", 0.9713, 0.5159, 0.997], ["Y", 0.6939, 0.1588, 0.9834], ["Y", 0.4595, 0.948, 0.0473], ["Y", 0.7972, 0.7163, 0.335], ["Y", 0.1537, 0.4827, 0.0274], ["O", 0.7251, 0.5756, 0.195], ["Y", 0.2112, 0.9795, 0.7912], ["O", 0.155, 0.6625, 0.1226], ["O", 0.1087, 0.982, 0.1683], ["O", 0.3064, 0.982, 0.9531], ["O", 0.8917, 0.8685, 0.2642], ["Zr", 0.4797, 0.1889, 0.2552], ["Y", 0.3129, 0.4388, 0.5194], ["O", 0.3943, 0.9594, 0.4167], ["Y", 0.9583, 0.2717, 0.8783], ["N", 0.9526, 0.432, 0.4986], ["O", 0.073, 0.0919, 0.9166]]}, "structure_after_r2scan": {"lattice_angstrom": [[11.756, 0.07, 0.037], [0.07, 10.956, -0.118], [0.037, -0.118, 11.436]], "sites_fractional": [["O", 0.0071, 0.1909, 0.3691], ["O", 0.5338, 0.3394, 0.188], ["Zr", 0.3438, 0.1373, 0.5113], ["O", 0.5235, 0.7861, 0.9488], ["Y", 0.826, 0.1246, 0.6637], ["Zr", 0.4336, 0.4372, 0.0786], ["N", 0.1939, 0.2738, 0.5425], ["Y", 0.6092, 0.0113, 0.5317], ["O", 0.5672, 0.0331, 0.8883], ["O", 0.2492, 0.5775, 0.8783], ["Y", 0.2993, 0.3873, 0.7853], ["O", 0.2821, 0.7986, 0.7281], ["Zr", 0.0392, 0.7893, 0.196], ["O", 0.289, 0.4549, 0.1718], ["O", 0.2056, 0.097, 0.379], ["Y", 0.8629, 0.4508, 0.1338], ["Y", 0.7347, 0.9723, 0.2145], ["Y", 0.9867, 0.137, 0.1805], ["O", 0.8476, 0.2822, 0.2289], ["Y", 0.5299, 0.62, 0.5685], ["O", 0.5316, 0.1586, 0.425], ["Zr", 0.8608, 0.3019, 0.4035], ["Zr", 0.2488, 0.9545, 0.2673], ["Y", 0.6482, 0.8677, 0.8073], ["O", 0.399, 0.5331, 0.6838], ["O", 0.0494, 0.8724, 0.7994], ["O", 0.3524, 0.2719, 0.3659], ["O", 0.7235, 0.4173, 0.4128], ["N", 0.1672, 0.8033, 0.3341], ["N", 0.622, 0.6613, 0.4021], ["Zr", 0.5971, 0.5103, 0.3104], ["N", 0.4841, 0.5966, 0.1837], ["O", 0.3504, 0.1092, 0.1636], ["Y", 0.897, 0.67, 0.9166], ["N", 0.0965, 0.2859, 0.1197], ["O", 0.7837, 0.3391, 0.9881], ["O", 0.8697, 0.6905, 0.5093], ["O", 0.0976, 0.7532, 0.5741], ["O", 0.7394, 0.9393, 0.6486], ["O", 0.1974, 0.5052, 0.3769], ["Zr", 0.4848, 0.1539, 0.7718], ["Y", 0.6729, 0.4339, 0.848], ["Y", 0.8281, 0.525, 0.6133], ["Y", 0.234, 0.1675, 0.0078], ["O", 0.4965, 0.4517, 0.4465], ["O", 0.7262, 0.6111, 0.9364], ["O", 0.5432, 0.7543, 0.7049], ["Zr", 0.6029, 0.6634, 0.0618], ["O", 0.6345, 0.175, 0.6747], ["Y", 0.6033, 0.3164, 0.5408], ["Y", 0.2666, 0.8277, 0.5262], ["O", 0.6495, 0.4825, 0.6578], ["O", 0.2175, 0.0205, 0.5944], ["O", 0.8285, 0.8471, 0.8445], ["O", 0.954, 0.6307, 0.2695], ["O", 0.3727, 0.843, 0.1887], ["O", 0.1739, 0.5155, 0.629], ["O", 0.4194, 0.2791, 0.6253], ["Y", 0.1791, 0.3133, 0.3065], ["Y", 0.9194, 0.8291, 0.6448], ["O", 0.3816, 0.6909, 0.4448], ["O", 0.6588, 0.9119, 0.3756], ["O", 0.4489, 0.0322, 0.6357], ["Y", 0.4079, 0.6793, 0.8253], ["O", 0.7652, 0.1854, 0.4897], ["O", 0.9528, 0.9969, 0.5574], ["Zr", 0.0797, 0.1068, 0.516], ["O", 0.9433, 0.6339, 0.7355], ["Y", 0.2872, 0.6414, 0.2547], ["Zr", 0.9435, 0.9662, 0.927], ["O", 0.6304, 0.8223, 0.1553], ["Zr", 0.0698, 0.3665, 0.6321], ["O", 0.8478, 0.3764, 0.7483], ["O", 0.3146, 0.1738, 0.8148], ["O", 0.5898, 0.0879, 0.145], ["O", 0.9656, 0.8153, 0.0304], ["Y", 0.0496, 0.6144, 0.4417], ["O", 0.3152, 0.3517, 0.9733], ["O", 0.8442, 0.0527, 0.0738], ["Y", 0.1363, 0.6721, 0.7461], ["O", 0.1127, 0.3673, 0.8161], ["Y", 0.5067, 0.8027, 0.3234], ["O", 0.511, 0.5333, 0.947], ["O", 0.0022, 0.1974, 0.6626], ["O", 0.8397, 0.1137, 0.8556], ["O", 0.5598, 0.2819, 0.8897], ["O", 0.9709, 0.4992, 0.9886], ["Y", 0.6938, 0.1646, 0.9863], ["Y", 0.4581, 0.9508, 0.0471], ["Y", 0.7929, 0.7215, 0.3407], ["Y", 0.1561, 0.4791, 0.0272], ["O", 0.7227, 0.5728, 0.185], ["Y", 0.2117, 0.9822, 0.7915], ["O", 0.1486, 0.6581, 0.125], ["O", 0.1087, 0.9761, 0.165], ["O", 0.3059, 0.9783, 0.9527], ["O", 0.8881, 0.8738, 0.2638], ["Zr", 0.4759, 0.188, 0.2604], ["Y", 0.3198, 0.4431, 0.5134], ["O", 0.385, 0.9587, 0.4102], ["Y", 0.9533, 0.2906, 0.8831], ["N", 0.9592, 0.4285, 0.4994], ["O", 0.071, 0.0947, 0.9217]]}, "run_times": ["r²SCAN and HSE06 on the channel's crystal in our DFT code (8 atoms): 26 s on 16 vCPUs (Intel Xeon).", "melt, quench and vibrations of the glass with PET-MAD, 6 runs (103 atoms): 880 to 2,681 s each on 4 vCPUs (AMD EPYC, Intel Xeon).", "r²SCAN relaxation of the glass in our DFT code, 6 runs (103 atoms): 172 to 468 s each on 16 vCPUs (AMD EPYC, Intel Xeon).", "levels of the glass in our DFT code, once with HSE06 and twice with dielectric-dependent PBE0, 6 runs (103 atoms): 331 to 553 s each on 16 vCPUs (AMD EPYC, Intel Xeon).", "melt and quench of the insulator on the channel with PET-MAD, 10 runs (214 atoms): 528 to 1,082 s each on 16 vCPUs (AMD EPYC, Intel Xeon).", "r²SCAN relaxation of the stack in our DFT code, 10 runs (214 atoms): 134 to 259 s each on 16 vCPUs (AMD EPYC, Intel Xeon)."]}